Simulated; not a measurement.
{"formula": "PrAuSb2", "space_group": "P4/nmm", "property": "Mössbauer parameters", "of": {"nucleus": "121Sb"}, "method": {"name": "r²SCAN+rVV10", "program": "our DFT code", "known_error": "In our tests its isomer shifts missed 16 measured ones by 0.5 mm/s on average, and its quadrupole couplings missed 83 measured ones of various elements, three of them Sb's, by 10% in the median."}, "notes": ["The parameters are for atoms at rest. Velocities are for the γ ray of 37.13 keV. The coupling is eQVzz, for the ground level's tabulated quadrupole moment Q of −543 mb (Stone, IAEA, INDC(NDS)-0833, 2021). A site's number counts its element's sites in the structure's order.", "The isomer shift is against InSb, from the density at the nucleus by a straight line that is fitted to the measured shifts of 16 sites. In our tests that line put InSb itself at +0.47 mm/s, and not at zero. How well it ranks similar crystals hasn't been tested. Any hyperfine field from the 4f moments of Pr is left out.", "Spin–orbit coupling is left out, which can move the gradients at and beside Au and Sb. In our tests it moved some heavy elements' by next to nothing, and Bi's in Bi₂Se₃ by over half.", "The remaining notes are on the crystal's structure and ground state.", "Pr is calculated as trivalent, with its 4f electrons held in the core, so their moment and levels are left out. Its PAW file is pslibrary's, regenerated with an added f projector that was set by agreement with VASP.", "The ground state's values with spin–orbit coupling are our DFT code's without it, plus the changes that VASP finds in r²SCAN, since our DFT code can't add it with our PAW files that hold 4f electrons in the core."], "values": {"sites": {"Sb1": {"isomer_shift_mm_per_s": -1.25, "quadrupole_coupling_mm_per_s": 16.44, "Vzz_1e21_V_per_m2": -37.5, "asymmetry": 0, "Vzz_axis": "along c"}, "Sb2": {"isomer_shift_mm_per_s": 0.49, "quadrupole_coupling_mm_per_s": -5.18, "Vzz_1e21_V_per_m2": 11.8, "asymmetry": 0, "Vzz_axis": "along c"}}, "mean_isomer_shift_mm_per_s": -0.38}, "structure": {"origin_choice": 2, "cell": {"a": 4.403, "c": 10.494}, "sites": [["Pr", "2c", 0.25, 0.25, 0.2564], ["Au", "2a", 0.75, 0.25, 0], ["Sb", "2b", 0.75, 0.25, 0.5], ["Sb", "2c", 0.25, 0.25, 0.8286]], "relaxed_in": "r²SCAN+rVV10", "starting_structure": "a calculated one from the Materials Project"}, "ground_state": {"method": "r²SCAN+rVV10", "program": "our DFT code", "energy_above_hull_meV_per_atom": 31, "magnetic_order_without_4f_moments": "none"}, "notes_on_the_results": {"notes": ["By Löwdin's projections, Sb1's valence shell holds 1.68 s and 3.40 p electrons, of which the p orbital along the axis of Vzz holds 1.38 electrons, and the two across it 1.01 each on average; Sb2's valence shell holds 1.61 s and 3.75 p electrons, of which the p orbital along the axis of Vzz holds 1.22 electrons, and the two across it 1.26 each on average. These counts move charge from anions to cations, so they compare only between sites with like neighbours, and to about 0.03 electron. In our tests such counts followed large changes of a gradient, but not always those of about 10%. In a few test crystals an s electron was worth about −19 mm/s of shift, and a p electron +1."]}, "run_times": {"this_property": ["Our DFT code, r²SCAN+rVV10 single point with electric field gradients, 2 runs (8 atoms): 13 s (968 k-points) and 16 s (1,960 k-points) on 16 vCPUs (AMD EPYC).", "Our DFT code, r²SCAN+rVV10 single point (8 atoms, 432 k-points): 41 s on 4 vCPUs (AMD EPYC).", "Together these used 10 vCPU-minutes."]}}